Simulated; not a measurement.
{"formula": "CaPtZnGa2", "space_group": "Imm2", "property": "optical response and colour of a metal", "method": {"name": "r²SCAN", "program": "dft", "known_error": "In our tests on 21 metals, its reflectance near 633 nm missed the measured one by 4 percentage points in the median, but by 19 to 28 in copper, TiN and AuAl₂, and in an earlier test by 38 in VN."}, "notes": ["The spectrum is that of independent particles, without local fields or spin–orbit coupling. The free electrons' damping isn't calculated, but taken as 0.1 eV. The transitions between bands are smeared by 0.1 eV, and their lifetimes, which would smooth peaks and dips, are left out.", "A reflectance is a flat surface's at normal incidence, and the colour is that of its mirror reflection in daylight. They and ε are means over polarisations. The film is free-standing and has that mean ε, and the sunlight is AM1.5G. The sphere is far smaller than the wavelength, and a value for a range is a mean over photon energy.", "The lowest plasmon is taken as the first energy at which ε₁ rises through zero with an ε₂ under 2, or under 5 if that zero is sharp. The strongest peak of energy loss can lie far higher. Over 8 eV ε₁ often grazes zero, so the plasmon can be many eV wide, and another zero could have counted. Its energy hasn't been tested against measurement."], "values": {"unscreened_plasma_energy_of_free_electrons_eV": 6.05, "least_unscreened_plasma_energy_over_polarisations_eV": 5.75, "polarisation_of_plasmon_and_onset": "none, as they are those of the mean ε", "lowest_plasmon_eV": 12.96, "interband_onset_eV": null, "reflectance_percent": {"450 nm": 61, "550 nm": 70, "633 nm": 68, "650 nm": 68}, "permittivity_at_633_nm": {"ε1": -12, "ε2": 21}, "interband_ε2": {"0.5 eV": 47, "0.75 eV": 27, "1 eV": 28, "1.25 eV": 30, "1.5 eV": 27, "2 eV": 20, "3 eV": 7.9, "5 eV": 6.3}, "plasmonic_quality_−ε1/ε2_at_633_nm": 0.59, "colour_CIELAB": {"L*": 86, "a*": -3, "b*": 7, "C*": 8}, "sunlight_absorbed_by_an_opaque_piece_percent": 31, "daylight_through_a_10_nm_film_percent": 25, "width_of_hyperbolic_range_eV": 0.0, "absorption_of_a_small_sphere_in_water_um2_per_um3": {"400 to 700 nm": 21, "700 to 1350 nm": 4.6}, "mean_interband_ε2_from_800_to_2500_nm": 29}, "structure": {"cell": {"a": 4.206, "b": 4.161, "c": 10.877}, "sites": [["Ca", "2a", 0, 0, 0], ["Pt", "2a", 0, 0, 0.3883], ["Zn", "2b", 0, 0.5, 0.7542], ["Ga", "2a", 0, 0, 0.6134], ["Ga", "2b", 0, 0.5, 0.2562]], "relaxed_in": "r²SCAN", "starting_structure": "a calculated one from the Alexandria database"}, "ground_state": {"method": "r²SCAN", "program": "dft", "energy_above_hull_meV_per_atom": 44, "magnetic_order": "none"}, "notes_on_the_results": {"notes": ["The free electrons' plasma energy is 6.05 eV (5.8 along a, 6.3 along b and 6.1 along c). With the transitions between bands, the lowest plasmon lies at 12.96 eV, where the mean ε₁ rises through zero and ε₂, with the free electrons' part, is 0.94.", "The mean ε₂ of the transitions between bands is already over 1 at 0.3 eV, the lowest energy that is looked at, so no onset is given. A clear window, in which it stays under 1 just above the plasmon, is looked for only where the plasmon lies under 5 eV.", "At 633 nm, by axis, ε is −6.0 + 25i along a, −13 + 17i along b and −18 + 20i along c. Depending on the polarisation, it reflects 62% along a, 69% along b and 74% along c, a contrast of 12 points.", "The absorption of a small sphere of it in water has no strong, clear peak between 0.5 and 5 eV, but rises to 82 μm² per μm³ by 5 eV. The sphere's plasmon needs ε₁ near −3.5 and a small ε₂."]}, "run_times": {"this_property": ["r²SCAN single point with independent-particle optics (5 atoms, 768 k-points, 384-point k-mesh for the optics, 74 bands, k·p interpolation between the k-points): 70 s on 4 vCPUs (AMD EPYC)."]}}